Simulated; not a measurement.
{"formula": "Fe2NiAu", "space_group": "P4/mmm", "property": "plasma frequency and Fermi velocity", "method": {"name": "r²SCAN", "program": "The DFT code and BoltzTraP2 26.3.1", "known_error": "In our tests on 28 metals, its plasma frequencies missed the measured ones by 13% in the median and were mostly too high, most of all in the magnets Fe and FeSn, at 1.7 and 2.6 times the measured."}, "notes": ["BoltzTraP2 interpolated the bands from 13200 irreducible k-points. The sums over the Fermi surface are at 300 K, without spin–orbit coupling. The plasma frequency is Drude's, unscreened. All electrons are taken to have one mean free path λ, which isn't calculated. Correlations that make electrons heavier are left out.", "These are the figures of the magnetic order that is given, and can change much with that order.", "The remaining notes are on the crystal's structure and ground state.", "r²SCAN puts the magnetic metals Cr, Fe and Co too low in energy beside many of their compounds, so one that has been made can seem unstable, most of all where that element is among its competing phases.", "r²SCAN can give a metal moments that are too large, or that the real one lacks, and can choose the wrong order."], "structure": {"cell": {"a": 3.67, "c": 3.871}, "sites": [["Fe", "2e", 0, 0.5, 0.5], ["Ni", "1a", 0, 0, 0], ["Au", "1c", 0.5, 0.5, 0]], "relaxed_in": "r²SCAN", "starting_structure": "a calculated one from the Alexandria database"}, "values": {"plasma_frequency_eV": 6.79, "rms_fermi_velocity_1e5_m_per_s": 7.29, "resistivity_times_mean_free_path_1e-16_ohm_m2": 9.13, "lowest_plasma_frequency_eV": 6.62, "highest_plasma_frequency_eV": 6.87, "resistivity_times_mean_free_path_along_best_axis_1e-16_ohm_m2": 8.71, "resistivity_times_mean_free_path_along_worst_axis_1e-16_ohm_m2": 10.1, "spin_polarisation_of_current_percent": 55}, "ground_state": {"method": "r²SCAN", "program": "dft", "energy_above_hull_meV_per_atom": 61, "magnetic_order": "ferromagnetic"}, "notes_on_the_results": {"notes": ["The plasma frequency is 6.87 eV in the ab plane and 6.62 along c, with a root mean square of 6.79.", "The resistivity times λ is 8.71 × 10⁻¹⁶ Ω m² in the ab plane and 10.1 along c, with a harmonic mean of 9.13.", "The mean plasma frequency is 5.97 eV for the majority spin and 3.24 eV for the minority spin, which add in squares. In these sums the two spins have 0.13 and 0.31 states per eV and atom, with root-mean-square velocities of 11.8 and 4.13 × 10⁵ m/s. With one relaxation time, the current's spin polarisation is 55%, in favour of the majority spin."]}, "run_times": {"this_property": ["r²SCAN single point with band energies (4 atoms, 3,888 k-points, bands at 135 k-points, spin-polarised): 30 s on 4 vCPUs (AMD EPYC).", "r²SCAN single point with band energies, 36 runs (4 atoms, 3,888 k-points, spin-polarised): from 10 s (bands at 320 k-points) to 20 s (bands at 758 k-points) on 16 vCPUs (AMD EPYC), summing to 8.6 min.", "BoltzTraP2, band interpolation and Boltzmann transport, 4 runs (4 atoms, 10 bands): from 17 s (135 irreducible k-points) to 53 s (2,275 irreducible k-points) on 4 vCPUs (Intel Xeon), summing to 1.9 min.", "BoltzTraP2, band interpolation and Boltzmann transport, 2 runs (4 atoms, 10 bands): 3.9 min (6,327 irreducible k-points) and 17 min (13,200 irreducible k-points) on 32 vCPUs (AMD EPYC).", "Together these used 14 vCPU-hours."]}}